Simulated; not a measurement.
{"formula": "Hg3PaSe2Br6", "space_group": "C2/m", "property": "band gap", "method": {"name": "HSE06, without phonons or spin–orbit coupling, but for the values that name the coupling", "program": "dft", "known_error": "We have no test on such magnets, and in our tests on 44 magnetic insulators of 3d metals HSE06 missed the measured gap by 0.7 eV on average."}, "notes": ["Whether the gap is direct is judged in the zone of the magnetic cell, which is twice as large as the crystal's primitive cell and folds its bands.", "That is with the moments along c, and is only an estimate, since a magnet's band edges may be other states in the two methods.", "The remaining notes are on the crystal's structure and ground state.", "Few compounds of Pa have been made, so a missing competing phase is likelier than usual.", "r²SCAN+rVV10 can choose the wrong magnetic order, or give one to a crystal that really has none."], "caution": "The crystal's structure or ground state is in some doubt; see the notes after the results.", "structure": {"cell": {"a": 17.03, "b": 7.53, "c": 6.859, "beta": 114.5}, "sites": [["Hg", "2a", 0, 0, 0], ["Hg", "4e", 0.25, 0.25, 0], ["Pa", "2d", 0, 0.5, 0.5], ["Se", "4i", 0.1828, 0, 0.1179], ["Br", "4i", 0.4124, 0, 0.0648], ["Br", "8j", 0.107, 0.2466, 0.4702]], "relaxed_in": "r²SCAN+rVV10", "starting_structure": "a calculated one from the Alexandria database"}, "values": {"band_gap_eV": 0.69, "gap_type": "indirect", "least_direct_gap_eV": 0.83, "band_gap_with_spin_orbit_eV": 0.62, "sizes_of_the_largest_moments_within_atomic_spheres_μB": {"Hg": 0.22, "Se": 0.14}}, "ground_state": {"method": "r²SCAN+rVV10", "program": "dft", "energy_above_hull_meV_per_atom": 75, "band_gap_eV": 0.27, "band_gap_with_spin_orbit_eV": 0.2, "magnetic_order": "antiferromagnetic", "kind_of_order_is_decided_in_this_method": false}, "notes_on_the_results": {"notes": ["The gap with spin–orbit coupling is HSE06's, less the 0.07 eV that the coupling takes from the gap in r²SCAN+rVV10 on this structure.", "The coupling changes the ground state's gap by at most a third, and on average narrows its direct gaps by under a third of the least one, so the bands are taken not to be inverted by it.", "The remaining notes are on the crystal's structure and ground state.", "Started from a learned potential's guess instead, DFT relaxes the crystal into another form, with space group C2/m and 31.53 Å³ per atom, which is 17 meV per atom lower, and which the energy above the hull doesn't count.", "The ground state's band edges weren't searched for again with spin–orbit coupling, so its gap with that may be too wide."]}, "run_times": {"this_property": ["HSE06 single point with band energies, 3 runs (24 atoms, 12 k-points, spin-polarised): from 15 min (bands at 8 k-points) to 29 min (bands at 14 k-points) on 32 vCPUs (Intel Xeon), summing to 66 min.", "PBEsol+U single point (24 atoms, 4 k-points, spin-polarised): 42 s on 4 vCPUs (Intel Xeon).", "HSE06 single point (24 atoms, 12 k-points, spin-polarised): 6.0 min on 32 vCPUs (Intel Xeon).", "Together these used 38 vCPU-hours."]}}